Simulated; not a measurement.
{"formula": "HfCuGa2", "space_group": "P4/mmm", "property": "relaxed structure and formation energy", "method": {"name": "r²SCAN", "program": "dft", "known_error": "On alloys and other crystals with few anions or none in our tests, it missed measured formation enthalpies by 0.05 eV per atom and volumes by 1.5% on average. Its competing phases and elements may have used one too. Put on one zero, their energies agreed within 0.13 meV per atom in nine of ten, but about one magnetic run in fifty ended in another state."}, "notes": ["A learned potential took the relaxation's first steps, and DFT finished it. No distortion of lower symmetry was looked for, except any that an order of spins or orbitals brings, so the crystal may be unstable against one.", "The values with spin–orbit coupling rest on a further run, with no atom moved. All the others leave it out.", "The hull is built from a list of measured and predicted phases of these elements, in the same method. Most of those were relaxed by a learned potential and then loosely by DFT, which in a few left the potential's cell as it was.", "In our tests the cohesive energies of 22 transition metals missed by 0.4 eV per atom on average, and a compound carries its elements' errors in proportion.", "The states at the Fermi level are averaged over about 0.1 eV.", "The formation energy is relative to hcp Hf, fcc Cu and α-Ga.", "Our list of phases has no other structure of this formula, so none was compared."], "structure": {"cell": {"a": 3.99, "c": 3.924}, "sites": [["Hf", "1a", 0, 0, 0], ["Cu", "1c", 0.5, 0.5, 0], ["Ga", "2e", 0, 0.5, 0.5]], "relaxed_in": "r²SCAN", "before_relaxation": {"source": "a calculated one from the Open Quantum Materials Database", "space_group": "P4/mmm", "cell": {"a": 4.019, "c": 3.957}, "sites": [["Hf", "1a", 0, 0, 0], ["Cu", "1c", 0.5, 0.5, 0], ["Ga", "2e", 0, 0.5, 0.5]]}}, "values": {"formation_energy_eV_per_atom": -0.398, "energy_above_hull_meV_per_atom": 7, "cohesive_energy_eV_per_atom": 4.38, "band_gap_eV": 0.0, "states_at_fermi_level_per_eV_per_atom": 0.29, "unenhanced_sommerfeld_coefficient_mJ_per_K2_per_mol_of_atoms": 0.68, "density_g_per_cm3": 10.14, "volume_Å3_per_atom": 15.62, "magnetic_order": "none", "formation_energy_with_spin_orbit_eV_per_atom": -0.396, "band_gap_with_spin_orbit_eV": 0.0, "states_at_fermi_level_with_spin_orbit_per_eV_per_atom": 0.29, "dimensions_of_bonding": 3, "is_polar": false, "nearest_neighbours_Å": {"Cu–Ga": 2.8, "Hf–Ga": 2.8}, "neighbours": {"Hf": "8 Ga at 2.80 Å and 4 Cu at 2.82 Å [cuboctahedron]", "Cu": "8 Ga at 2.80 Å and 4 Hf at 2.82 Å [cuboctahedron]", "Ga": "4 Hf at 2.80 Å, 4 Cu at 2.80 Å and 4 Ga at 2.82 Å [cuboctahedron]"}, "shortest_distances_of_other_pairs_Å": {"Hf–Hf": 3.92, "Cu–Cu": 3.92}, "lowest_mixture_of_other_formulas": [{"formula": "HfCu6Ga6", "space_group": "Immm", "share_of_atoms": 0.433, "formation_energy_eV_per_atom": -0.233, "structure_is_from": "Alexandria"}, {"formula": "Hf2Ga3", "space_group": "Fdd2", "share_of_atoms": 0.417, "formation_energy_eV_per_atom": -0.561, "structure_is_from": "the Materials Project"}, {"formula": "HfCuGa", "space_group": "P6_3mc", "share_of_atoms": 0.15, "formation_energy_eV_per_atom": -0.467, "structure_is_from": "Alexandria"}], "energy_above_that_mixture_meV_per_atom": 7}, "notes_on_the_results": {"notes": ["The relaxed crystal is itself among the listed phases, one from OQMD.", "No lower state came from starting with parallel spins."]}, "run_times": {"relaxation_and_ground_state": ["The learned potential PET-MAD, first guess at the structure, which DFT may not use (4 atoms): 20 s on 4 vCPUs (AMD EPYC).", "r²SCAN single point, 4 runs (4 atoms): from 7 s (490 k-points, light settings) to 10 s (490 k-points, spin-polarised, light settings) on 4 vCPUs (AMD EPYC), summing to 34 s.", "r²SCAN relaxation (4 atoms, 588 k-points, 5 steps): 12 s on 4 vCPUs (AMD EPYC).", "r²SCAN relaxation (4 atoms, 3,380 k-points, 4 steps): 11 s on 16 vCPUs (AMD EPYC).", "r²SCAN single point with band energies (4 atoms, 686 k-points, bands at 307 k-points): 14 s on 4 vCPUs (AMD EPYC).", "r²SCAN single point with density of states (4 atoms, 2,304 k-points): 18 s on 4 vCPUs (AMD EPYC).", "r²SCAN+SOC single point with density of states (4 atoms, 2,304 k-points): 18 s on 16 vCPUs (AMD EPYC).", "Together these used 14 vCPU-minutes."]}}